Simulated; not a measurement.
{"formula": "RhTiTe4", "space_group": "C2/m", "property": "one free layer's structure and bands, and the energy to peel it off the crystal", "method": {"name": "r²SCAN+rVV10", "program": "dft", "known_error": "In our tests its exfoliation energies lay within the wide scatter of measurements for three crystals and 35% under the one measurement for a fourth, and of gapless layers only graphene has been compared, whose work function it put 0.3 eV too low."}, "notes": ["The layer's values leave out spin–orbit coupling.", "The shortest contact between the crystal's layers is Te–Te.", "The layer was relaxed with about 14 Å of vacuum between its images, keeping its symmetry, and wasn't tested for distortions or unstable vibrations. Its cell is converged to about 0.3% by its stress, with any steps made between relaxations in fixed cells.", "The space group and the ground state are the bulk crystal's, as are the sizes of the errors in the later notes, though their warnings about the method hold for the layer too."], "values": {"exfoliation_energy_meV_per_Å2": 22.0, "exfoliation_energy_meV_per_atom": 86, "layer_band_gap_eV": 0.0, "layer_states_at_fermi_level_per_eV_per_atom": 0.39, "layer_work_function_eV": 4.93, "layer_magnetic_order": "none", "layer_thickness_between_outermost_nuclei_Å": 3.47, "layer_strain_when_freed_percent": {"least": -0.4, "greatest": -0.1}, "layer_spacing_in_the_crystal_Å": 6.83, "shortest_contact_between_layers_Å": 4.01}, "structure": {"free_layer": {"layer_group_in_its_standard_setting": "p2/m11", "cell": {"a": 3.758, "b": 6.196, "gamma": 90.0}, "columns": ["element", "x", "y", "height_Å"], "atoms": [["Rh", 0.0, 0.0, 0.0], ["Ti", 0.5, 0.5, 0.0], ["Te", 0.0, 0.6682, -1.735], ["Te", 0.5, 0.1493, -1.657], ["Te", 0.5, 0.8507, 1.657], ["Te", 0.0, 0.3318, 1.735]], "relaxed_in": "r²SCAN+rVV10"}, "bulk_crystal": {"cell": {"a": 13.809, "b": 3.773, "c": 6.201, "beta": 98.44}, "sites": [["Rh", "2a", 0, 0, 0], ["Ti", "2d", 0, 0.5, 0.5], ["Te", "4i", 0.1264, 0, 0.3739], ["Te", "4i", 0.379, 0, 0.1095]], "relaxed_in": "r²SCAN+rVV10", "starting_structure": "a calculated one from the Alexandria database"}}, "ground_state": {"method": "r²SCAN+rVV10", "program": "dft", "energy_above_hull_meV_per_atom": 76, "magnetic_order": "none"}, "run_times": {"this_property": ["r²SCAN+rVV10 single point, 10 runs (6 atoms): from 12 s (135 k-points, spin-polarised, cell with vacuum) to 79 s (1,350 k-points) on 16 vCPUs, summing to 6.6 min.", "r²SCAN+rVV10 single point, 2 runs (6 atoms, 135 k-points, cell with vacuum): 27 to 35 s each on 4 vCPUs (Intel Xeon).", "r²SCAN+rVV10 relaxation in a fixed cell, 4 runs (6 atoms, 135 k-points, cell with vacuum): from 11 s to 21 s (both of those: 5 steps) on 16 vCPUs (Intel Xeon), summing to 63 s.", "r²SCAN+rVV10 single point with band energies (6 atoms, 135 k-points, bands at 176 k-points, cell with vacuum): 25 s on 16 vCPUs (Intel Xeon).", "Together these used 2.2 vCPU-hours."]}}